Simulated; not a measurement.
{"formula": "ScHf2Fe9", "space_group": "R-3m", "property": "relaxed structure and formation energy", "method": {"name": "r²SCAN", "program": "dft", "known_error": "On magnetic metals in our tests, it missed measured formation enthalpies by 0.08 eV per atom and volumes by 2% on average. Its competing phases and elements may have used any of our builds. Put on one zero, their energies agreed within 0.13 meV per atom in nine of ten, but about one magnetic run in fifty ended in another state."}, "notes": ["A learned potential took the relaxation's first steps, and DFT finished it. No distortion of lower symmetry was looked for, except any that an order of spins or orbitals brings, so the crystal may be unstable against one.", "The values with spin–orbit coupling rest on a further run, with no atom moved and the spins started along c. All the others leave it out.", "The hull is built from a list of measured and predicted phases of these elements, in the same method. Most of those were relaxed by a learned potential and then loosely by DFT, which in a few left the potential's cell as it was.", "In our tests the cohesive energies of 22 transition metals missed by 0.4 eV per atom on average, and a compound carries its elements' errors in proportion.", "The states at the Fermi level are averaged over about 0.1 eV.", "A label such as Fe1 counts that element's sites, in the structure's order.", "The formation energy is relative to hcp Sc (ferromagnetic in r²SCAN, unlike the real metal; the moments lower that metal by about 40 meV per Sc atom), hcp Hf and ferromagnetic bcc Fe.", "Our list of phases has no other structure of this formula, so none was compared.", "r²SCAN puts the magnetic metals Cr, Fe and Co too low in energy beside many of their compounds, so one that has been made can seem unstable, most of all where that element is among its competing phases. In our tests, the formation energies of CoSb, Co₂P, Zr₂Co, HfCo₂, FeGe, FeSi and Cr₃Si lay about 0.1 to 0.2 eV per atom above measured ones, but those of Pt's alloys with Cr or Fe (CrPt₃, FePt, FePt₃ and Fe₃Pt) lay about as far below.", "r²SCAN can give a metal moments that are too large, or that the real one lacks, and can choose the wrong order."], "structure": {"cell": {"a": 4.951, "c": 23.844}, "sites": [["Sc", "3a", 0, 0, 0], ["Hf", "6c", 0, 0, 0.1422], ["Fe", "3b", 0, 0, 0.5], ["Fe", "6c", 0, 0, 0.3331], ["Fe", "18h", 0.1655, 0.8345, 0.2495]], "relaxed_in": "r²SCAN", "before_relaxation": {"source": "a calculated one from the Alexandria database", "space_group": "R-3m", "cell": {"a": 4.91, "c": 23.706}, "sites": [["Sc", "3a", 0, 0, 0], ["Hf", "6c", 0, 0, 0.1419], ["Fe", "3b", 0, 0, 0.5], ["Fe", "6c", 0, 0, 0.3332], ["Fe", "18h", 0.165, 0.835, 0.2492]]}}, "values": {"formation_energy_eV_per_atom": -0.143, "energy_above_hull_meV_per_atom": 35, "cohesive_energy_eV_per_atom": 5.04, "band_gap_eV": 0.0, "states_at_fermi_level_per_eV_per_atom": 0.47, "unenhanced_sommerfeld_coefficient_mJ_per_K2_per_mol_of_atoms": 1.11, "density_g_per_cm3": 8.9, "volume_Å3_per_atom": 14.06, "magnetic_order": "ferrimagnetic", "kind_of_order_is_decided_in_this_method": true, "net_moment_μB_per_formula_unit": 18.23, "formation_energy_with_spin_orbit_eV_per_atom": -0.145, "band_gap_with_spin_orbit_eV": 0.0, "states_at_fermi_level_with_spin_orbit_per_eV_per_atom": 0.46, "dimensions_of_bonding": 3, "is_polar": false, "nearest_neighbours_Å": {"Fe–Fe": 2.44, "Hf–Fe": 2.84, "Sc–Fe": 2.86}, "neighbours": {"Sc": "18 Fe (6 at 2.86 and 12 at 3.18 Å) and 2 Hf at 3.39 Å", "Hf": "12 Fe (6 at 2.84, 3 at 2.92 and 3 at 2.93 Å), 3 Hf at 3.09 Å and 1 Sc at 3.39 Å", "Fe1": "6 Fe at 2.44 Å and 6 Hf at 2.92 Å [icosahedron]", "Fe2": "9 Fe (3 at 2.45, 3 at 2.47 and 3 at 2.86 Å) and 3 Sc at 2.86 Å", "Fe3": "7 Fe at 2.44 to 2.49 Å, 3 Hf (2 at 2.84 and 1 at 2.93 Å) and 2 Sc at 3.18 Å [icosahedron]"}, "lowest_mixture_of_other_formulas": [{"formula": "HfFe5", "space_group": "F-43m", "share_of_atoms": 0.5, "formation_energy_eV_per_atom": -0.133, "structure_is_by_analogy": true}, {"formula": "ScHfFe4", "space_group": "F-43m", "share_of_atoms": 0.5, "formation_energy_eV_per_atom": -0.223, "structure_is_by_analogy": true}], "energy_above_that_mixture_meV_per_atom": 35}, "run_times": {"relaxation_and_ground_state": ["The learned potential PET-OMat, first guess at the structure, which DFT may not use (12 atoms): 8 s on 4 vCPUs (AMD EPYC).", "r²SCAN single point, 3 runs (12 atoms, spin-polarised): from 35 s (64 k-points) to 65 s (196 k-points, light settings) on 4 vCPUs (Intel Xeon), summing to 2.6 min.", "r²SCAN relaxation, 4 runs (spin-polarised, 6 steps): from 15 s (12 atoms, 256 k-points) to 82 s (24 atoms, 128 k-points) on 16 vCPUs, summing to 3.3 min.", "r²SCAN single point, 13 runs (12 atoms, light settings): from 12 s (196 k-points) to 61 s (196 k-points, spin-polarised) on 4 vCPUs (Intel Xeon), summing to 6.8 min.", "r²SCAN single point, 9 runs (spin-polarised): from 9 s (24 atoms, 98 k-points, light settings) to 2.3 min (24 atoms, 338 k-points) on 16 vCPUs, summing to 8.0 min.", "r²SCAN single point with band energies (12 atoms, 500 k-points, bands at 150 k-points, spin-polarised): 48 s on 16 vCPUs (Intel Xeon).", "r²SCAN single point with density of states (12 atoms, 108 k-points, 864-point k-mesh for the density of states, spin-polarised): 17 s on 16 vCPUs (Intel Xeon).", "r²SCAN+SOC single point with density of states (12 atoms, 108 k-points, 864-point k-mesh for the density of states): 36 s on 16 vCPUs (AMD EPYC).", "Together these used 4.1 vCPU-hours."]}}